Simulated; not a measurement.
{"material": "amorphous Al₆₈Hf₁₉Si₁₃ oxide", "nominal_atomic_percent": {"Al": 25.56, "Hf": 7.14, "O": 62.41, "Si": 4.89}, "how_its_cells_were_made": "The learned potential PET-MAD-S 1.6 cooled 6 melts of about 102 atoms (starting temperature 2900 to 3600 K) at 63 to 79 K/ps, with its pressure corrected to DFT's, to 45% of their starting temperature, and then to 300 K in a few ps. VASP, in r²SCAN+rVV10 without spin, then relaxed each glass's atoms and volume at 0 K. Springs kept the hot anions from pairing. So fast a quench leaves more disorder than a real glass has, and the composition may really crystallise or unmix.", "cells": 6, "density": {"method": "The volume that VASP's r²SCAN+rVV10 gave after the learned potential's quench.", "known_error": "It was 4% from the measured density (root mean square) in 45 oxide glasses and dense films.", "g_per_cm3": 4.39}, "thermal_conductivity": {"method": "Calculated by the harmonic theory of Allen and Feldman, in r²SCAN+rVV10 without spin, by our plane-wave PAW DFT code. That relaxed each cell's atoms again at its volume, to 0.003 eV/Å, and found its force constants by perturbation theory, at 500 eV and Γ. They were interpolated to 4×4×4 wavevectors, with the long-ranged forces of the Born charges. A mode's diffusivity sums its couplings to the others by the heat flux, and we gave that sum's delta function a Gaussian's standard deviation of 1.4 to 1.5 meV, which is four spacings of the lower half of the modes. The modes have Bose–Einstein statistics, and the structure is frozen at every temperature. Anharmonicity, the long free paths of sound waves, any electrons' heat and a film's interfaces are left out.", "known_error": "It usually reads low, and it failed its check on films. For about 55 bulk oxide glasses at room temperature, it gave a median 0.8 of the measured value, and 0.65 to 1.1 for eight in ten. About a quarter of those were measured as diffusivities, which we multiplied by our own heat capacities. For 19 oxide and nitride films the median was 0.8 too, but that range was 0.5 to 1.6, and it predicted the changes between one laboratory's films no better than assuming none. In–Zn and In–Ga–Zn oxides read 0.45 to 0.75, and no oxide of Hf or Zr could be checked. Other temperatures are nearly unchecked, and the cold values can be much lower still, as Si₃N₄'s was at 100 K.", "numerical_tests": "In tests on three to fourteen oxide cells each, other k-points, a higher cutoff or HSE06 moved the value at 300 K by under 2%. Twice the atoms moved Al₂O₃'s by 2%, and SiO₂'s by −1 ± 8%. VASP's force constants, with our own sum, agreed within 3% in two cells.", "at_300_k_w_per_m_k": 1.01, "its_standard_error_over_the_cells": 0.02, "by_cell_at_300_k_w_per_m_k": {"1": 0.997, "2": 0.949, "3": 1.03, "4": 1.06, "5": 1.01, "6": 1.03}, "thermal_diffusivity_at_300_k_mm2_per_s": 0.434, "by_temperature_w_per_m_k": {"100 K": 0.41, "150 K": 0.627, "200 K": 0.795, "250 K": 0.92, "300 K": 1.01, "400 K": 1.13, "500 K": 1.2, "600 K": 1.25}}, "minimum_thermal_conductivity": {"method": "Cahill and Pohl's formula, for comparison, with the speeds of sound from Voigt's averages of VASP's r²SCAN+rVV10 elastic constants. For those a learned potential proposed how the ions follow a strain.", "known_error": "For about 75 oxides and nitrides, the value at 300 K was a median 1.0 times the measured one, and 0.7 to 1.6 for eight in ten. Such cells' Young's moduli average about a fifth under the measured ones, so the speeds are probably a tenth low.", "longitudinal_and_transverse_speeds_km_per_s": [6.17, 3.42], "at_300_k_w_per_m_k": 1.2, "at_high_temperature_w_per_m_k": 1.4}, "thermodynamics": {"method": "Our harmonic sums over the same r²SCAN+rVV10 modes of our DFT code, at constant volume.", "known_error": "They weren't checked against measurements. They leave out anharmonicity, expansion, the glass transition and the configurational entropy.", "heat_capacity_j_per_g_k": {"100 K": 0.175, "150 K": 0.289, "200 K": 0.387, "250 K": 0.468, "300 K": 0.532, "400 K": 0.62, "500 K": 0.675, "600 K": 0.71}, "vibrational_entropy_at_300_k_j_per_k_and_mole_of_atoms": 14.8, "zero_point_energy_mev_per_atom": 88.2}, "vibrations": {"method": "Our sums over the same harmonic r²SCAN+rVV10 modes and Allen–Feldman diffusivities of our DFT code, with the cells pooled. A participation ratio is 1 where all atoms share a mode's energy equally.", "known_error": "They weren't checked against measurements. In four cells of various glasses, VASP's wavenumbers agreed within about 5 cm⁻¹ (root mean square). So small a cell describes the lowest band poorly, and overstates a localised mode's participation ratio.", "columns": ["per cent of the modes", "their mean diffusivity in mm²/s", "per cent of the conductivity at 300 K", "their mean participation ratio at Γ", "per cent of the infrared intensity at Γ, by the Born charges of every cell"], "by_wavenumber_per_cm": {"0 to 100": [4.7, 0.739, 12.1, 0.16, 0.5], "100 to 200": [12.4, 0.499, 20.6, 0.35, 2.3], "200 to 300": [14.0, 0.495, 21.5, 0.46, 4.9], "300 to 400": [14.0, 0.44, 17.2, 0.45, 9.4], "400 to 500": [12.4, 0.402, 12.1, 0.44, 12.6], "500 to 600": [10.7, 0.333, 7.3, 0.38, 13.0], "600 to 700": [9.5, 0.269, 4.2, 0.32, 17.3], "700 to 800": [8.4, 0.241, 2.7, 0.26, 15.4], "800 to 900": [6.4, 0.228, 1.5, 0.17, 10.6], "900 to 1000": [4.2, 0.159, 0.5, 0.1, 6.4], "1000 to 1100": [2.7, 0.129, 0.2, 0.06, 5.6], "1100 to 1200": [0.7, 0.134, 0.0, 0.04, 2.1]}}, "dielectric_response": {"method": "Perturbation theory in r²SCAN+rVV10 by our DFT code, on a shifted 2×2×2 mesh, with the ions' part from the harmonic modes at Γ. One soft mode can dominate that part in a cell, so these are medians over every cell.", "known_error": "These weren't themselves checked against measurements. In 356 oxide cells both constants were a median 2% above those of a method in VASP, whose static constant erred by about 25% against measured oxides. That one was 1.6 to 1.8 times too high for five of nine films with much La or Zr, and only 0.4 to 0.6 of the four highest measured constants, those of Nb₂O₅, SrTa₂O₆, LaLuO₃ and a bismuth borate.", "electronic_dielectric_constant": 3.0, "static_dielectric_constant": 9.15, "mean_born_charges_e": {"Al": 2.82, "Hf": 4.46, "O": -1.92, "Si": 3.24}}, "run_times": ["r²SCAN+rVV10 relaxation, perturbation theory with a field and Allen–Feldman sums in our DFT code, 6 runs (101 to 104 atoms): 431 to 593 s each on 16 vCPUs (AMD EPYC)."]}